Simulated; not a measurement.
{"formula": "Ba2NbN3", "space_group": "C2/c", "property": "large polarons", "method": {"name": "r²SCAN, by Fröhlich's model and Feynman's solution of it, from the band masses, the Born charges and the vibrations at Γ", "program": "dft", "known_error": "In our tests on six simple semiconductors and halides, the electrons' coupling lay within 20% of the value that follows from measurements in five (listed by Devreese, arXiv:cond-mat/0004497) and was half of it in CuCl (whose measured phonon we took from memory), and holes, edges of d or f bands and compounds of Pb, Bi or Po weren't tested."}, "notes": ["Masses are in electron masses, at the polar phonons' energy from each band edge, and α is the Fröhlich coupling. The model leaves out short-range forces, which can trap a carrier whatever its α.", "Here k is in the reciprocal vectors of the cell that is given.", "The remaining notes are on the crystal's structure and ground state.", "The gap in r²SCAN is typically 20 to 30% too narrow, by our tests."], "values": {"electron_frohlich_coupling": 2.08, "electron_polaron_binding_meV": 89, "electron_polaron_mass_m_e": 1.3, "hole_frohlich_coupling": 3.01, "hole_polaron_binding_meV": 131, "hole_polaron_mass_m_e": 4.1, "mean_longitudinal_polar_phonon_meV": 41}, "structure": {"cell": {"a": 6.174, "b": 11.815, "c": 13.278, "beta": 91.49}, "sites": [["Ba", "8f", 0.2426, 0.1138, 0.4237], ["Ba", "8f", 0.2464, 0.1986, 0.8569], ["Nb", "8f", 0.2386, 0.498, 0.3338], ["N", "4e", 0, 0.0063, 0.25], ["N", "4e", 0, 0.567, 0.25], ["N", "8f", 0.1852, 0.3435, 0.3707], ["N", "8f", 0.223, 0.0895, 0.0495]], "relaxed_in": "r²SCAN", "starting_structure": "a calculated one from the Materials Project"}, "ground_state": {"method": "r²SCAN", "program": "dft", "energy_above_hull_meV_per_atom": 0, "magnetic_order": "none"}, "notes_on_the_results": {"notes": ["ε∞ is 5.92 and ε₀ is 19.1, and 1/ε∞ − 1/ε₀, as a mean over directions, is 0.116. The longitudinal polar modes that screen most lie between 19 and 96 meV. One mean stands for them only roughly.", "Electrons, at a point near k = (0, 0.75, 0): the conductivity mass is 0.88, and α uses ⟨√m⟩² = 0.85. Summed over the polar modes, α is 2.08, and with a mean phonon of 41 meV the length √(ħ/2mω) is 10.4 Å. The polaron is bound by 88.8 meV, and its mass is 1.3.", "Holes, at the zone-boundary point k = (0, 1, 0): the conductivity mass is 2.0, and α uses ⟨√m⟩² = 1.8. Summed over the polar modes, α is 3.01, and with a mean phonon of 42 meV the length √(ħ/2mω) is 7.2 Å. The polaron is bound by 131 meV, and its mass is 4.1. With the band's anisotropy, the coupling adds to the polaron's mass, to first order, as α = 3.34 would in a round band. By direction and band, the masses run from about 1.0 to 4.2 or more, so one mass stands for them only roughly. Another valley at a point near k = (0.13, 0, −0.19), 0.06 eV further from the gap, is left out.", "Each band within 0.12 eV of an edge is calculated out to 0.4 Å⁻¹ from it, and interpolated smoothly between the calculated directions. The conductivity mass is from the carriers' mean squared speed in those bands, by Boltzmann's weights. Their kT is set to two fifths of the phonons' energy, so that a parabolic band's current would be carried at that energy.", "For the coupling and the range of masses, a band is taken as a parabola in each direction, which understates α and the polaron's mass where it flattens further out. Where it doesn't reach the phonons' energy, the parabola is fitted where it comes nearest to that, and is rough. In the coupling, a split-off band counts by its Boltzmann factor at 300 K, or is left out if it's over 0.04 eV away and flat in some direction. A polaron's mass is the conductivity mass times the factor that Feynman's whole solution gives for the ellipsoid that best fits its band."]}, "run_times": {"this_property": ["r²SCAN DFPT Γ-point phonons, permittivity and Born charges with their ground state (24 atoms, 30 k-points, further k-points of its own for the field's response): 88 s on 16 vCPUs (AMD EPYC).", "r²SCAN single point with band energies, 4 runs (24 atoms, 24 k-points): from 8 s (bands at 10 k-points) to 30 s (bands at 197 k-points) on 16 vCPUs (AMD EPYC), summing to 70 s.", "r²SCAN single point with band energies, 2 runs (24 atoms, 24 k-points): 17 s (bands at 1 k-point) and 18 s (bands at 5 k-points) on 4 vCPUs (AMD EPYC).", "Together these used 44 vCPU-minutes."]}}